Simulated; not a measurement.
{"formula": "FePt", "space_group": "Pmma", "property": "orbital make-up of the electronic states", "method": {"name": "r²SCAN, with Löwdin's projections of the states", "program": "our DFT code", "known_error": "In our tests on 61 crystals, our DFT code and VASP agreed within 0.05 eV on a centre and 1 point on a share nine times in ten, but another choice of orbitals often changes a share by 10 to 60% of itself, and typically moves a centre by 0.1 eV, or by 0.3 for an early metal's d and 0.7 for a metal's p."}, "notes": ["Our DFT code projects the states on free atoms' orbitals, made orthogonal by Löwdin's method, and our own script averages over energy, so counts and shares are approximate.", "A shell's centre is the mean energy of the middle 80% of its filled states, over all its element's atoms, and its marks are the means around their 10% and 90% points. Its count includes its share of the bonds, so a formally empty shell has one too.", "Energies are from the Fermi level, and states are counted down to −12 eV. A shell may have gaps between its marks, so its centre is a mean and needn't be a level. Weight in a distant band can pull a mark far out, and the centre too.", "Densities of states are of both spins, and are converged to about 5%, except beside narrow peaks and in dips. Those at the Fermi level are averaged over about 0.1 eV, so beside a steep edge they take in its tail.", "The rest of the states lies in shells that aren't named, such as most elements' outer s, or in no orbital, as between the atoms. Most metals' empty p shells aren't projected on, so their neighbours' counts and shares take in part of that weight.", "These states are calculated without spin–orbit coupling, which would split Pt 5d.", "The remaining notes are on the crystal's structure and ground state.", "r²SCAN puts the magnetic metals Cr, Fe and Co too low in energy beside many of their compounds, so one that has been made can seem unstable, most of all where that element is among its competing phases.", "r²SCAN can give a metal moments that are too large, or that the real one lacks, and can choose the wrong order."], "caution": "The crystal's structure or ground state is in some doubt; see the notes after the results.", "structure": {"cell": {"a": 4.456, "b": 2.716, "c": 4.627}, "sites": [["Fe", "2e", 0.25, 0, 0.1864], ["Pt", "2f", 0.25, 0.5, 0.6902]], "relaxed_in": "r²SCAN", "starting_structure": "a calculated one from the Alexandria database"}, "values": {"filled_shells": {"Fe 3d": {"electrons_per_atom": 6.5, "centre_eV": -3.53, "lower_mark_eV": -5.7, "upper_mark_eV": -0.9}, "Pt 5d": {"electrons_per_atom": 9.1, "centre_eV": -3.79, "lower_mark_eV": -6.1, "upper_mark_eV": -1.5}}, "states_at_the_fermi_level_per_eV_per_atom": 0.52, "mean_states_per_eV_per_atom_in_ranges_from_the_fermi_level": {"−1.5 to 0 eV": 0.82, "−0.3 to 0 eV": 0.58, "0 to 0.3 eV": 0.63, "0 to 1.5 eV": 0.92}, "shares_at_the_fermi_level_percent": {"Fe 3d": 62, "Pt 5d": 16, "the rest": 21}, "states_at_the_fermi_level_per_eV_per_atom_of_its_element": {"Fe 3d": 0.65, "Pt 5d": 0.17}}, "ground_state": {"method": "r²SCAN", "program": "our DFT code", "energy_above_hull_meV_per_atom": 40, "magnetic_order": "ferromagnetic"}, "notes_on_the_results": {"notes": ["Within 1.5 eV of the Fermi level the density of states, per eV and atom and averaged over about 0.1 eV, is highest (1.33) at −1.40 eV. Within 1.5 eV of the Fermi level it is lowest (0.52) at the Fermi level.", "The remaining notes are on the crystal's structure and ground state.", "The crystal lies 40 meV per atom above another structure of this formula, a measured one (COD 1540807) in space group P4/mmm."]}, "run_times": {"this_property": ["Our DFT code, r²SCAN single point with density of states (4 atoms, 832 k-points, 5,040-point k-mesh for the density of states, spin-polarised): 30 s on 16 vCPUs (AMD EPYC)."]}}